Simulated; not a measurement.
{"film": "amorphous In–Ga–Zn oxide (In:Ga:Zn = 5:1:6)", "defect": "an oxygen vacancy", "method": "Plane-wave PAW DFT in VASP 6.6.1, with the potentials In_d, Ga_d_GW, Zn, O and H, at 450 eV, in a periodic amorphous cell of about 72 metal atoms, made self-consistent at the one k-point (¼, ¼, ¼). Each run begins with a rough one in PBEsol, which in a charged cell gives a BRMIX warning, as it starts from neutral atoms. Every run is a single point at a structure that r²SCAN relaxed in our DFT code, in a cell that a learned potential had quenched. A defect's structure is a minimum from a search about one site. It needn't be the lowest there, nor its charge the stable one. The cell has one defect for about 100 O, and a uniform background cancels any charge. Its O are matched to the perfect film's by the least movement, which also names any vacant site, and a distance from the defect is from the nearest of that site and its H. The O K edge is the absorption of X-rays by one O's 1s electron, in the dipole approximation, as the mean of three polarisations. The cell is made self-consistent, without spin, with a whole 1s electron or half of one taken from that O and from the cell, in the meta-GGA r²SCAN or LAK. With that density held, the empty levels are found at four special k-points. A line's energy is its level, plus the cost in total energy of the whole hole in the same functional, plus one constant for each method, which puts crystalline ZnO's highest peak at 537.6 eV, the median of seven published spectra, which span 1.1 eV. Lines are Gaussians, 1 eV wide at half height, and there are no vibrations or excitations of a second electron. Everything is for 528 to 548 eV. The edge is where the cross-section first reaches 0.25 Mb, the mean energy is weighted by it, and a peak is a maximum that stands out by 3% of the highest. An initial-state shift is the depth of r²SCAN's 1s level with no hole, less the mean in the perfect cell. For that, the levels of the half of the atoms that lie furthest from the defect are aligned with the perfect cell's. The O is the hydroxyl's, or at a vacancy the one within 4 Å whose level the vacancy changes most, up or down. It's compared with the O at the same site of the perfect film. A film's spectrum would be the mean over all its O. The initial-state shifts aren't corrected for the charged defect's periodic images or background. In, Ga and Zn count as bonded to O within 2.65, 2.35 and 2.5 Å, and to H within 2.45, 2.2 and 2.25, and H to O within 1.3.", "film's_making": "The film is modelled by 7 cubic, periodic and stoichiometric cells of 162 atoms, with no surface and no hydrogen of their own. A learned potential cooled each from a melt, at 10 K/ps from 1,900 to 700 K, at no pressure. 1 more of this film's cells was dropped for beginning to crystallise. r²SCAN relaxed the cells to zero pressure, though a cube keeps a shear stress of about 1 GPa, and aged them: it put a vacancy (neutral, and +2) or a proton at each O, or a hydride beside each metal atom, relaxed, undid that and relaxed again, and kept any form that was over 0.04 eV lower with no O–O or metal–metal bond. A wider search can still find lower ones. A sputtered or ALD film isn't made so, and its structure may differ.", "known_errors": "At three sites in r²SCAN with a whole hole, a 3×3×3 mesh in place of the four k-points changed the cross-section by 1% on average, and moved the edge and peaks by at most 0.1 eV, though a faint peak can come or go. No larger cell was tried, and no second code has repeated a spectrum.", "lab_check": "Six measured peaks of crystalline β-Ga₂O₃, In₂O₃ and Mg(OH)₂ were compared with our nearest ones. On the scale that we had fixed beforehand, from the highest peaks of ZnO and MgO, r²SCAN's with a whole hole were 1.0 eV off on average, or 30% of the peaks' spacing, which misses our bar of 15%. That matched different peaks of MgO, so after seeing the spectra we set the scale here on ZnO alone. On it the miss is 0.5 eV (15%) with a whole hole in either functional, which is no fresh test. Half a hole does as well on the oxides, but gives no separate first peak in the hydroxide. The heights weren't checked, and we found no measured spectrum of a film like these or of a defect.", "series": "O K edges: oxygen vacancies in amorphous In–Ga–Zn oxide (In:Ga:Zn = 5:1:6)", "cell": {"name": "cell 6, site 82", "atoms_with_no_defect": "In30 Ga6 Zn36 O90", "side_Å": 12.75, "film's_density_g/cm³": 6.14}, "charge": "+2", "metals_about_the_vacant_site_in_the_perfect_film": "InZn3", "atoms_within_4_Å_of_the_defect_or_described_below,_by_their_numbers_in_this_cell,_xyz_in_Å": "the vacant site: 0.00 0.00 0.00; O 114: -0.83 1.75 0.74; Zn 54: -0.34 0.51 2.15; In 26: -1.68 1.21 -1.00; Zn 40: 2.20 0.24 -0.75; O 98: -0.59 -1.44 2.14; Zn 44: -0.22 -2.77 0.76; O 80: 1.94 -0.36 -2.52; O 130: -3.19 -0.33 -0.21; O 155: 1.42 1.25 2.67; O 156: 2.59 2.05 -0.44; O 74: -1.94 0.17 -2.74; O 133: 3.25 -0.86 0.29; O 83: -0.07 2.12 -2.66; O 138: -1.84 -3.06 -0.07; Zn 64: 2.63 2.19 1.43; In 11: -2.91 -1.87 1.35; In 29: 0.10 0.21 -3.74; Zn 67: 1.44 3.04 -1.75; Ga 30: 2.90 -2.36 1.21; O 145: 1.45 -3.50 1.05; Zn 41: -2.36 2.92 1.18", "about_this_form": ["The film doesn't go back once this defect is undone, so its changes include a lasting rearrangement."], "O": "atom 145", "is": "the most changed O within 4 Å", "neighbours_(and_how_many_O_each_metal_has)": "Zn at 1.85 Å (3 O), Ga at 1.85 Å (4 O), Zn at 2.00 Å (4 O), Zn at 2.40 Å (4 O)", "from_the_defect_Å": 3.93, "in_the_perfect_film": "Ga at 1.81 Å (4 O), Zn at 1.89 Å (4 O), Zn at 1.94 Å (4 O)", "moved_from_there_Å": 0.57, "initial-state_shift_in_r²SCAN_eV": 0.73, "of_which_the_change_from_the_perfect_film_eV": 0.89, "absorption_in_the_perfect_film": {"cross-section_in_Mb_at_every_0.5_eV_from_528_eV": {"r²SCAN, whole hole": "0.00 0.00 0.00 0.00 0.00 0.02 0.06 0.11 0.23 0.43 0.62 0.70 0.76 0.77 0.77 0.83 0.82 0.77 0.81 0.94 1.08 0.98 0.74 0.54 0.43 0.43 0.45 0.43 0.40 0.41 0.43 0.42 0.40 0.38 0.36 0.36 0.40 0.41 0.38 0.36 0.38", "r²SCAN, half a hole": "0.00 0.00 0.00 0.00 0.02 0.04 0.08 0.14 0.26 0.40 0.51 0.61 0.68 0.71 0.80 0.89 0.85 0.80 0.82 1.00 1.26 1.29 1.03 0.74 0.63 0.64 0.60 0.55 0.53 0.53 0.53 0.53 0.50 0.44 0.42 0.46 0.48 0.45 0.42 0.44 0.45", "LAK, whole hole": "0.00 0.00 0.00 0.00 0.01 0.03 0.07 0.13 0.26 0.47 0.63 0.69 0.73 0.74 0.77 0.82 0.79 0.75 0.79 0.95 1.05 0.91 0.67 0.49 0.42 0.42 0.44 0.42 0.40 0.41 0.43 0.42 0.40 0.38 0.36 0.36 0.39 0.39 0.36 0.35 0.37"}, "peaks_in_eV_(and_Mb)": {"r²SCAN, whole hole": "535.7 (0.84), 538.0 (1.08), 546.3 (0.41)", "r²SCAN, half a hole": "535.6 (0.89), 538.3 (1.32), 546.0 (0.48)", "LAK, whole hole": "535.6 (0.82), 537.9 (1.05), 543.1 (0.43), 546.3 (0.40)"}, "edge_eV": {"r²SCAN, whole hole": 532.07, "r²SCAN, half a hole": 531.96, "LAK, whole hole": 531.98}, "mean_energy_eV": {"r²SCAN, whole hole": 538.8, "r²SCAN, half a hole": 539.16, "LAK, whole hole": 538.75}}, "absorption_with_the_defect": {"cross-section_in_Mb_at_every_0.5_eV_from_528_eV": {"r²SCAN, whole hole": "0.00 0.00 0.00 0.00 0.00 0.01 0.04 0.11 0.19 0.32 0.57 0.86 1.03 1.10 1.07 0.88 0.74 0.69 0.73 0.87 0.98 0.86 0.69 0.58 0.48 0.38 0.35 0.37 0.38 0.38 0.36 0.36 0.39 0.41 0.44 0.40 0.35 0.34 0.35 0.37 0.39", "r²SCAN, half a hole": "0.00 0.00 0.00 0.00 0.00 0.02 0.06 0.12 0.21 0.33 0.52 0.69 0.81 1.04 1.20 1.11 0.92 0.79 0.81 1.03 1.18 1.11 0.96 0.81 0.61 0.49 0.47 0.49 0.48 0.44 0.43 0.44 0.47 0.52 0.51 0.45 0.41 0.40 0.41 0.44 0.45", "LAK, whole hole": "0.00 0.00 0.00 0.00 0.00 0.01 0.07 0.14 0.21 0.35 0.61 0.88 1.00 1.03 0.96 0.79 0.69 0.68 0.73 0.87 0.95 0.81 0.66 0.56 0.45 0.36 0.33 0.36 0.38 0.37 0.35 0.36 0.37 0.40 0.42 0.38 0.33 0.32 0.34 0.36 0.39"}, "peaks_in_eV_(and_Mb)": {"r²SCAN, whole hole": "534.7 (1.11), 538.0 (0.98), 545.0 (0.44)", "r²SCAN, half a hole": "535.0 (1.20), 538.0 (1.18), 544.7 (0.52)", "LAK, whole hole": "534.5 (1.03), 537.9 (0.96), 542.2 (0.38), 545.0 (0.42)"}, "edge_eV": {"r²SCAN, whole hole": 532.27, "r²SCAN, half a hole": 532.18, "LAK, whole hole": 532.18}, "mean_energy_eV": {"r²SCAN, whole hole": 538.6, "r²SCAN, half a hole": 538.89, "LAK, whole hole": 538.54}}, "change_from_the_perfect_film_eV": {"edge": {"r²SCAN, whole hole": 0.19, "r²SCAN, half a hole": 0.22, "LAK, whole hole": 0.2}, "mean energy": {"r²SCAN, whole hole": -0.2, "r²SCAN, half a hole": -0.27, "LAK, whole hole": -0.21}}, "run_times": ["r²SCAN ground state, with core levels and field gradients, in VASP, 2 runs (161 to 162 atoms): 634 to 731 s each on 16 vCPUs (AMD EPYC, Intel Xeon).", "r²SCAN single point with a core hole, and its absorption at that density, in VASP, 2 runs (161 to 162 atoms): 1,479 to 2,547 s each on 16 vCPUs (AMD EPYC, Intel Xeon).", "r²SCAN single point with half a core hole, and its absorption at that density, in VASP, 2 runs (161 to 162 atoms): 1,353 to 1,745 s each on 16 vCPUs (AMD EPYC, Intel Xeon).", "LAK single point with a core hole, and its absorption at that density, in VASP, 2 runs (161 to 162 atoms): 1,964 to 2,097 s each on 16 vCPUs (AMD EPYC, Intel Xeon).", "LAK ground state, with core levels and field gradients, in VASP, 2 runs (161 to 162 atoms): 552 to 693 s each on 16 vCPUs (AMD EPYC)."]}